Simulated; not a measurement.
{"fragment": "SiHCH3", "formula": "SiCH4", "face": "IrSi(011)", "about": "Part of a network of reactions for the thermal atomic layer deposition of IrSi on itself. The slab was cut from the crystal at rev-vdW-DF2's lattice (a = 5.556, b = 3.295, c = 6.265 Å), and is 7.4 Å thick, with its lowest 50% of atoms held and Si outermost. In rev-vdW-DF2 it had the lowest surface energy, by only 1 to 3%, of 38 endings of 9 low-index faces that aren't polar, each in its smallest cell, at chemical potentials midway between those of the film's equilibria with its two neighbouring solids. In rev-vdW-DF2's tests of this slab with Cl, CO and an adatom, a finer k-mesh than the energies' moved an energy of adsorption by up to 0.03 eV (1.6%), and more held layers by 0.07 eV (4.1%), where the percentages are of those energies' mean size.", "method": "Plane-wave PAW DFT. rev-vdW-DF2 made the structures and vibrations, from starts that learned potentials proposed, and r²SCAN+rVV10, optB88-vdW and RPBE are single points on those structures. optB88-vdW is close kin to rev-vdW-DF2, so their agreement shows little, and RPBE has no dispersion, so it binds large fragments too weakly. A star marks what is adsorbed. Each fragment is alone in its cell on a clean face, where a film that grows is crowded and rough. Energies are electronic, with no zero-point energy unless they say so. The slab is Ir48Si48, with its lowest 48 atoms held, in a cell of 1.57 nm² by 25 Å, with a dipole correction. Its k-mesh is 2×2 shifted for structures and 2×2 shifted for energies, which are extrapolated from a Gaussian smearing of 0.2 eV. Each energy had a search for lower electronic states. rev-vdW-DF2's also tested for a magnet, and the other methods have spin only where it found one. Free molecules and solids were relaxed in rev-vdW-DF2 too, in cells and meshes of their own, and each method has one cutoff for them and the slab. Atoms count as bonded within 1.22 times the sum of their covalent radii plus 0.1 Å, and hollows of different stacking aren't told apart. Wavenumbers are with the slab held still, so by the reduced mass the stretch of a bond to one of its atoms is too low, by up to about half where that atom is much the lighter.", "search": "The learned potential PET-MAD relaxed 40 starts, which were made by docking it at random sites. It then tried 16 changes to the lowest. Another learned potential relaxed 96 more starts. DFT relaxed 3 of the proposed structures.", "known_errors": ["Against 9 binding energies of H, O and small molecules on Ru, Rh and Ir, derived from measurements, the mean absolute error was 0.33 eV (29% of the mean size) in rev-vdW-DF2, 0.49 (43%) in r²SCAN+rVV10, 0.33 (29%) in optB88-vdW and 0.29 (25%) in RPBE. In rev-vdW-DF2, all of them were too strong. RPBE's error is mostly that of NH₃ and two alkanes, which it binds too weakly or not at all. In rev-vdW-DF2, 7 differences between them of over 0.2 eV (0.61 on average) were 25% off, and 100% had the right sign. So rev-vdW-DF2 missed our pass mark (0.2 eV and 25%, with differences under 50% off and 85% right in sign). Trends between faces are barely tested. No measured case had a halogen, a precursor or a large ligand, or was on Mo or a compound.", "A random 75 early fragments were searched again, about three times as hard and from another seed. In rev-vdW-DF2 that found a state over 0.1 eV lower (3% of a mean formation energy) in 6 of them, by at most 0.8 eV. The larger ones among them had had about 50 to 65 starts on PET-MAD, where later ones have 112."], "first_starts_that_became_something_else_on_PET-MAD": {"SiCH3* + H*": 4}, "formation_energy_eV": {"reaction": "CH4(g) + SiH4(g) → SiHCH3* + 2 H2(g)", "rev-vdW-DF2": -1.24, "r²SCAN+rVV10": -1.42, "optB88-vdW": -1.14, "RPBE": -0.55, "range": "0.87 eV, 80% of their mean size (0.28 eV without RPBE)", "signs": "agree"}, "in_rev-vdW-DF2": {"bonded": "Si to 2 Ir", "bonds_to_the_slab_Å": {"Si5–Ir(s)": [2.38, 2.38]}, "own_bonds_Å": {"C1–H2": 1.1, "C1–H3": 1.1, "C1–H4": 1.1, "C1–Si5": 1.88, "Si5–H6": 1.51}, "bader_charge_e": 0.78, "bader_charges_e": {"C1": -0.72, "H2": 0.02, "H3": 0.02, "H4": 0.02, "Si5": 2.09, "H6": -0.66}, "work_function_eV": {"clean": 4.95, "with_it": 4.73}, "d_band_centre_of_the_bonded_atoms_when_clean_eV": -2.11, "largest_move_of_a_slab_atom_Å": 0.19, "wavenumbers_cm-1": "60 107 182 192 241 332 544 652 700 731 881 1221 1393 1395 2054 2926 3002 3017", "poses_and_their_eV_above_it_on_the_structures_mesh": [["Si to 2 Ir", 0.0], ["Si to 2 Ir", 0.02], ["Si to 2 Ir and 1 Si; H to 1 Ir", 0.41]], "structure_Å": "C1 0.00 0.00 2.66; H2 -0.78 0.27 3.39; H3 0.82 -0.49 3.21; H4 0.39 0.92 2.20; Si5 -0.68 -1.17 1.37; H6 -1.17 -2.41 2.07; Ir(s) 0.52 -1.48 -0.66; Ir(s) -2.08 -0.44 -0.42"}, "run_times": ["a search for a fragment's poses with the learned potential PET-MAD (102 atoms): 184 s on 16 vCPUs (AMD EPYC).", "relaxations with a learned potential, and not DFT (102 atoms): 12 s on one shared H100.", "rev-vdW-DF2 relaxation of a slab, 4 runs (96 to 102 atoms): 55 to 317 s each on 16 vCPUs (AMD EPYC, Intel Xeon).", "rev-vdW-DF2 single point on a slab, with a search for lower electronic states, 3 runs (96 to 102 atoms): 29 to 364 s each on 16 vCPUs (AMD EPYC).", "r²SCAN+rVV10 single point on a slab, with a search for lower electronic states, 2 runs (96 to 102 atoms): 116 to 581 s each on 16 vCPUs (AMD EPYC, Intel Xeon).", "optB88-vdW single point on a slab, with a search for lower electronic states, 2 runs (96 to 102 atoms): 31 to 88 s each on 16 vCPUs (AMD EPYC, Intel Xeon).", "RPBE single point on a slab, with a search for lower electronic states, 2 runs (96 to 102 atoms): 21 to 38 s each on 16 vCPUs (AMD EPYC).", "rev-vdW-DF2 force constants of an adsorbate by finite differences in the DFT code (102 atoms): 585 s on 16 vCPUs (AMD EPYC)."]}